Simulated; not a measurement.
{"formula": "W3MoS8", "space_group": "P-6m2", "property": "dielectric response", "method": {"name": "r²SCAN perturbation theory for the field, and r²SCAN+rVV10 finite displacements for the vibrations, at 0 K", "program": "dft"}, "notes": ["In our tests on crystals that have gaps under 1.5 eV and no Pb or Bi, the electronic permittivity was up to 40% off.", "The indices and the reflectance, at normal incidence, hold well below the gap and above the vibrations, and the polarisability is by Clausius and Mossotti's relation. A single permittivity is a mean over directions, and the single index and the reflectance follow from the mean electronic permittivity. The principal indices are listed lowest first, and the birefringence is their spread.", "Tensors have x along a and y in the plane of a and b, and a Born tensor is that of the atom at its site's listed position, with a row for each direction of the field. An element's sites are numbered in the structure's order.", "The listed frequencies are harmonic, at Γ and transverse, with each degenerate set given once. Stability away from Γ wasn't calculated.", "The static permittivity is for a cell that keeps its shape, so it leaves out any part from a piezoelectric strain.", "The values leave out spin–orbit coupling."], "caution": "Some of these results are doubtful; see the notes after them.", "structure": {"cell": {"a": 3.171, "c": 24.954}, "sites": [["W", "1a", 0, 0, 0], ["W", "2h", "1/3", "2/3", 0.2503], ["Mo", "1b", 0, 0, 0.5], ["S", "2g", 0, 0, 0.1876], ["S", "2g", 0, 0, 0.3129], ["S", "2h", "1/3", "2/3", 0.0626], ["S", "2h", "1/3", "2/3", 0.4376]], "relaxed_in": "r²SCAN+rVV10", "starting_structure": "a calculated one from the Alexandria database"}, "values": {"static_permittivity": 11.0, "electronic_permittivity": 10.9, "ionic_permittivity": 0.04, "refractive_index": 3.3, "principal_refractive_indices": [2.349, 3.69, 3.69], "birefringence": 1.342, "reflectance_below_the_gap": 0.287, "electronic_polarisability_Å3_per_formula_unit": 39.8, "static_permittivity_tensor": [[13.7, 0, 0], [0, 13.7, 0], [0, 0, 5.53]], "electronic_permittivity_tensor": [[13.6, 0, 0], [0, 13.6, 0], [0, 0, 5.52]], "born_charges_e": [{"site": "W1", "mean": -0.39, "tensor": [[-0.41, 0, 0], [0, -0.41, 0], [0, 0, -0.33]]}, {"site": "W2", "mean": -0.39, "tensor": [[-0.42, 0, 0], [0, -0.42, 0], [0, 0, -0.34]]}, {"site": "Mo", "mean": -0.73, "tensor": [[-0.87, 0, 0], [0, -0.87, 0], [0, 0, -0.46]]}, {"site": "S1", "mean": 0.19, "tensor": [[0.21, 0, 0], [0, 0.21, 0], [0, 0, 0.17]]}, {"site": "S2", "mean": 0.19, "tensor": [[0.21, 0, 0], [0, 0.21, 0], [0, 0, 0.16]]}, {"site": "S3", "mean": 0.19, "tensor": [[0.21, 0, 0], [0, 0.21, 0], [0, 0, 0.16]]}, {"site": "S4", "mean": 0.37, "tensor": [[0.44, 0, 0], [0, 0.44, 0], [0, 0, 0.24]]}], "infrared_active_frequencies_cm-1": [19, 27, 34, 47, 297, 356, 356, 384, 423, 438, 442, 473], "permittivity_that_each_adds": [0.0, 0.0, 0.0, 0.0, 0.0, 0.01, 0.0, 0.02, 0.0, 0.0, 0.0, 0.0], "other_optical_frequencies_cm-1": [18, 31, 286, 296, 298, 356, 412, 422, 426, 440], "highest_polar_longitudinal_frequency_cm-1": 473}, "ground_state": {"method": "r²SCAN+rVV10", "program": "dft", "energy_above_hull_meV_per_atom": 0, "magnetic_order": "none"}, "notes_on_the_results": {"notes": ["The lowest optical vibration's kinetic energy is 74% W and 26% S, and the highest one's 61% S and 39% Mo.", "The lowest frequency is too near zero to tell whether the crystal would distort, since for such a vibration a real one under 20 cm⁻¹ can't be told from an imaginary one.", "The remaining notes are on the crystal's structure and ground state.", "The crystal's relaxation began in space group P3m1 with 12 atoms in the primitive cell, and ended within 0.03 Å of the higher symmetry of space group P-6m2.", "At its size, the gap in r²SCAN+rVV10 is typically 20 to 40% too narrow, by our tests, and can be under half the real one."], "on_the_method": {"known_error": "In our tests against measurements, in r²SCAN, electronic permittivities over 5, in transition metals' compounds, were typically 16% too high (12 crystals), and static ones under 20 in those compounds were 13% off (10, mostly measured at room temperature)."}}, "run_times": {"this_property": ["r²SCAN+rVV10 finite-difference Γ-point phonons with their ground state (12 atoms, 162 k-points): 58 s on 16 vCPUs (AMD EPYC).", "r²SCAN DFPT permittivity and Born charges with their ground state (12 atoms, 162 k-points, 162-point k-mesh for the density and further k-points of its own for the field's response): 23 s on 16 vCPUs (AMD EPYC).", "Together these used 22 vCPU-minutes."]}}